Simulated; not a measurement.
{"formula": "HfTiSi2", "space_group": "Pmn2_1", "property": "relaxed structure and formation energy", "method": {"name": "r²SCAN", "program": "dft", "known_error": "On alloys and other crystals with few anions or none in our tests, it missed measured formation enthalpies by 0.05 eV per atom and volumes by 1.5% on average. Its competing phases and elements may have used any of our builds. Put on one zero, their energies agreed within 0.13 meV per atom in nine of ten, but about one magnetic run in fifty ended in another state."}, "notes": ["A learned potential took the relaxation's first steps, and DFT finished it. No distortion of lower symmetry was looked for, except any that an order of spins or orbitals brings, so the crystal may be unstable against one.", "The values with spin–orbit coupling rest on a further run, with no atom moved. All the others leave it out.", "The hull is built from a list of measured and predicted phases of these elements, in the same method. Most of those were relaxed by a learned potential and then loosely by DFT, which in a few left the potential's cell as it was.", "In our tests the cohesive energies of 22 transition metals missed by 0.4 eV per atom on average, and a compound carries its elements' errors in proportion.", "The states at the Fermi level are averaged over about 0.1 eV.", "A label such as Si1 counts that element's sites, in the structure's order.", "The formation energy is relative to hcp Hf, ω-Ti (lower in r²SCAN than its usual form) and diamond Si.", "The TiSi₂ in the mixture lies 23 meV per atom below its usual form, which is in space group Fddd (COD 1532210).", "Our list of phases has no other structure of this formula, so none was compared."], "structure": {"cell": {"a": 3.7, "b": 6.686, "c": 5.124}, "sites": [["Hf", "2a", 0, 0.0751, 0], ["Ti", "2a", 0, 0.5748, 0.2468], ["Si", "2a", 0, 0.22, 0.5146], ["Si", "2a", 0, 0.6927, 0.732]], "relaxed_in": "r²SCAN", "before_relaxation": {"source": "a calculated one from the Open Quantum Materials Database", "space_group": "Pmn2_1", "cell": {"a": 3.711, "b": 6.707, "c": 5.142}, "sites": [["Hf", "2a", 0, 0.075, 0], ["Ti", "2a", 0, 0.5749, 0.2471], ["Si", "2a", 0, 0.2208, 0.5157], ["Si", "2a", 0, 0.692, 0.7308]]}}, "values": {"formation_energy_eV_per_atom": -0.818, "energy_above_hull_meV_per_atom": 11, "cohesive_energy_eV_per_atom": 5.91, "band_gap_eV": 0.0, "states_at_fermi_level_per_eV_per_atom": 0.23, "unenhanced_sommerfeld_coefficient_mJ_per_K2_per_mol_of_atoms": 0.53, "density_g_per_cm3": 7.4, "volume_Å3_per_atom": 15.84, "magnetic_order": "none", "formation_energy_with_spin_orbit_eV_per_atom": -0.819, "band_gap_with_spin_orbit_eV": 0.0, "states_at_fermi_level_with_spin_orbit_per_eV_per_atom": 0.22, "dimensions_of_bonding": 3, "is_polar": true, "nearest_neighbours_Å": {"Si–Si": 2.42, "Ti–Si": 2.57, "Hf–Si": 2.67}, "neighbours": {"Hf": "7 Si at 2.67 to 2.90 Å, 4 Ti (2 at 3.25, 1 at 3.57 and 1 at 3.58 Å) and 4 Hf at 3.32 Å", "Ti": "7 Si at 2.57 to 2.75 Å, 4 Hf (2 at 3.25, 1 at 3.57 and 1 at 3.58 Å) and 4 Ti at 3.31 Å", "Si1": "2 Si at 2.42 Å, 3 Ti (2 at 2.59 and 1 at 2.74 Å) and 4 Hf (1 at 2.67, 2 at 2.71 and 1 at 2.81 Å)", "Si2": "2 Si at 2.42 Å, 4 Ti (2 at 2.57, 1 at 2.61 and 1 at 2.75 Å) and 3 Hf (2 at 2.69 and 1 at 2.90 Å)"}, "lowest_mixture_of_other_formulas": [{"formula": "Hf2Ti3Si4", "space_group": "P2_1/c", "share_of_atoms": 0.562, "formation_energy_eV_per_atom": -0.911, "structure_is_from": "Alexandria"}, {"formula": "HfSi", "space_group": "Pnma", "share_of_atoms": 0.25, "formation_energy_eV_per_atom": -0.857, "structure_is_from": "the Materials Project"}, {"formula": "TiSi2", "space_group": "Cmcm", "share_of_atoms": 0.188, "formation_energy_eV_per_atom": -0.547, "structure_is_from": "the Materials Project"}], "energy_above_that_mixture_meV_per_atom": 11}, "notes_on_the_results": {"notes": ["The relaxed crystal is itself among the listed phases, one from OQMD.", "No lower state came from starting with parallel spins.", "It has no gap, as the valence and conduction bands overlap, by at least 0.47 eV.", "With spin–orbit coupling it has no gap, as the valence and conduction bands overlap by at least 0.45 eV. Without it there is none, as they overlap by at least 0.47 eV. The two overlaps come from different k-points, so a change in them needn't all be the coupling's."]}, "run_times": {"relaxation_and_ground_state": ["The learned potential PET-MAD, first guess at the structure, which DFT may not use (8 atoms): 15 s on 4 vCPUs (AMD EPYC).", "r²SCAN single point, 5 runs (8 atoms): from 15 s (240 k-points, light settings) to 30 s (700 k-points) on 4 vCPUs (AMD EPYC), summing to 1.8 min.", "r²SCAN relaxation, 2 runs (8 atoms): 12 s (280 k-points, 7 steps) and 13 s (700 k-points, 3 steps) on 16 vCPUs (AMD EPYC).", "r²SCAN single point with band energies, 2 runs (8 atoms, 360 k-points): 12 s (bands at 290 k-points) and 18 s (bands at 933 k-points) on 16 vCPUs (AMD EPYC).", "r²SCAN single point with band energies (8 atoms, 360 k-points, bands at 20 k-points): 20 s on 4 vCPUs (AMD EPYC).", "r²SCAN single point with density of states (8 atoms, 192 k-points, 1,536-point k-mesh for the density of states): 11 s on 16 vCPUs (AMD EPYC).", "r²SCAN+SOC single point with density of states (8 atoms, 192 k-points, 1,536-point k-mesh for the density of states): 30 s on 16 vCPUs (AMD EPYC).", "r²SCAN+SOC single point with band energies (8 atoms, 192 k-points, bands at 16 k-points): 12 s on 16 vCPUs (AMD EPYC).", "Together these used 38 vCPU-minutes."]}}